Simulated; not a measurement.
{"material": "amorphous SiO₂/largely crystalline HfO₂ with an oxide layer of Sr, at 3.6×10¹⁴ cations/cm²", "family": "thinner and thicker dipole layers between amorphous silica and largely crystalline hafnia", "design": {"dopant": "Sr", "codopant": null, "share": 50, "cations": 4}, "added_cations_1e14_per_cm2": {"Sr": 3.63}, "method": "Learned potentials made this structure. NEP89 quenched the two films, and PET-MAD relaxed them, and then, with every mass set to 25 u, melted the middle of the stack at 5000 K, held it at 3200 K for 4.5 ps, cooled it to 1400 K in 9 ps and then to 100 K, and relaxed it. r²SCAN at 500 eV (PAW, Γ point, dipole correction) then relaxed it for up to 12 steps, towards 0.12 eV/Å. Atoms tagged 0 stayed where the potentials put them, and those tagged 2 moved as one body. The undoped stacks' and crystalline oxides' values were calculated beforehand in the DFT code, with the same PAW files. A threshold shift is the vacuum step of a blank, which is the same stack with a layer of HfO₂, less this stack's. The blank's layer has as many cations as this one. What HSE06 adds to the blank is taken from a blank with eight. No cell was tested for whether bonds still join the silica to the hafnia.", "check_against_measurements": "At this dose the method failed its check. With La, Al and Y, mean shifts from the blank were 0.165 V off, where predicting no shift gives 0.166, though the three came out in the measured order. From the stack with no layer, which wasn't the check's zero, they were 0.05 V off. The measured values were interpolated or scaled from other doses, and the other elements and quantities are unchecked at this one. Measured with Sr alone, in other stacks: the most negative of five caps of unknown dose (Kirsch et al., Applied Physics Letters, 2008), whose shifts were 0.25 to 0.6 V in size (Sivasubramani et al., VLSI Symposium 2007).", "limits": "There is no silicon channel, gate metal or fixed charge, and the layer was put at the interface by hand. The potentials have no explicit long-range electrostatics. PET-MAD's energies favour large dipoles more than r²SCAN's do, so it probably exaggerates differences between layers. The slab's free faces can set its gap. The melt's height is fixed by an assumed volume for each oxide, which the added thickness mostly repeats.", "note": "This is one small glass. Its step scatters from glass to glass by 0.6 to 1.2 V, depending on the layer, so only the mean of many is a prediction. A state's shares are as the DFT code divides it among the atoms, and another division would give other shares.", "zero_of_the_shifts": "The blank only adds HfO₂ to HfO₂, which should shift nothing, yet its vacuum step lies 0.21 ± 0.05 V from that of the stack with no layer, for an unknown cause. So the zero of these shifts is unsure by about that much, and those from the blank were mostly more negative than the measured ones.", "threshold_shift_of_all_cells_V": {"mean": -0.639, "standard_error": 0.076, "cells": 128, "mean_from_the_stack_with_no_layer": -0.425}, "r2SCAN": {"vacuum_step_hafnia_less_silica_eV": -0.06, "slab_gap_eV": 4.175, "highest_filled_state_shares": {"Si": 0.0, "O": 0.94, "Hf": 0.04, "Sr": 0.02}, "lowest_empty_state_shares": {"Si": 0.16, "O": 0.69, "Hf": 0.07, "Sr": 0.08}, "threshold_shift_V": -1.2, "largest_force_left_eV_per_angstrom": 0.097, "dopants": {"Sr": {"effective_coordination_number": 4.92, "oxygen_bond_angstrom": 2.504, "share_of_its_oxygens_on_Si": 0.5, "share_of_its_oxygens_on_Hf": 0.5}}, "Si_O_Si_bridges": 46, "oxygens_on_one_Si": 4, "O_O_bonds": 0}, "structure_from_the_learned_potentials": {"cell_angstrom": [10.5, 10.5, 28.0], "elements": "Si O Si O O O O O O Si O O O O Si Si O Si O Si O O O O Si O Si Si O O Si O O Si Si Si O O O Si O Si O O O Si Si Si Si O O O O O O O O O O O Si Si O O Si O O Si O O O O O O O Hf Hf O O Hf O O O Hf O O Hf O Hf O O Hf O Hf O O Hf Hf O O Hf O O Hf O O O O Hf Hf Hf O O O O O Hf O Hf O O O O O O O O Hf Hf O O O Hf Hf Hf O O O O O O Hf Hf O Sr O Sr Sr Sr O O O", "tags": "00010100001101010001111001111001111101100101001000011001000111011110001111212111112121212121211111221211212122221112212222211211122122121222122211111111", "positions_angstrom": [[9.522, 5.212, 6.5], [1.116, 10.161, 7.711], [8.882, 2.516, 6.494], [1.542, 10.23, 11.779], [2.77, 6.05, 5.668], [7.93, 3.226, 12.165], [8.828, 3.955, 5.717], [6.67, 3.954, 9.066], [2.35, 8.626, 5.786], [1.227, 9.735, 6.121], [0.363, 8.278, 12.888], [9.374, 5.345, 12.596], [7.623, 1.512, 6.226], [4.514, 8.357, 10.08], [9.323, 7.994, 6.44], [3.294, 4.469, 9.256], [2.025, 3.406, 5.406], [4.542, 7.228, 8.951], [2.175, 1.933, 7.456], [2.815, 0.558, 11.18], [8.308, 1.0, 10.765], [0.757, 1.831, 9.638], [2.535, 2.099, 11.57], [5.944, 7.46, 8.132], [6.15, 8.318, 6.752], [4.151, 10.345, 11.762], [8.779, 5.846, 11.158], [10.326, 8.076, 9.507], [2.862, 0.374, 9.561], [8.635, 5.38, 7.868], [1.447, 2.0, 5.999], [7.322, 9.095, 10.622], [5.944, 2.118, 10.933], [7.138, 8.023, 11.863], [9.38, 3.693, 12.825], [1.29, 2.866, 10.814], [1.71, 0.561, 5.278], [4.192, 3.159, 9.472], [5.582, 8.179, 12.435], [3.375, 7.465, 6.236], [9.518, 6.581, 5.658], [7.263, 1.784, 11.794], [7.717, 8.217, 6.332], [4.182, 5.787, 9.633], [3.365, 7.484, 7.862], [2.111, 4.739, 6.382], [1.461, 8.569, 11.802], [8.258, 4.146, 8.843], [6.875, 0.624, 7.393], [3.033, 4.495, 7.677], [9.944, 7.774, 7.946], [7.109, 0.993, 13.148], [0.136, 3.092, 11.925], [5.924, 9.937, 6.845], [8.842, 2.826, 8.091], [9.776, 9.551, 9.924], [4.935, 7.755, 5.781], [0.576, 4.932, 6.88], [10.242, 9.147, 5.752], [1.3, 8.093, 10.211], [8.294, 10.162, 9.842], [5.712, 2.698, 9.449], [5.98, 1.523, 8.385], [9.588, 6.982, 10.405], [4.298, 8.727, 11.62], [8.934, 4.523, 10.233], [7.28, 6.477, 11.308], [1.67, 0.915, 8.608], [10.326, 1.927, 6.122], [8.086, 10.448, 8.238], [1.932, 4.225, 10.145], [2.962, 8.044, 12.223], [5.04, 8.845, 18.928], [8.002, 8.19, 13.179], [1.526, 4.623, 22.717], [1.584, 10.244, 17.474], [8.531, 6.068, 21.187], [6.734, 1.127, 16.975], [8.579, 8.833, 18.463], [10.354, 7.726, 18.51], [6.475, 9.045, 16.856], [3.292, 1.042, 17.093], [6.774, 2.233, 20.711], [10.241, 2.378, 18.592], [1.519, 2.18, 22.655], [8.542, 3.602, 18.976], [3.275, 3.476, 22.294], [1.5, 6.308, 19.039], [6.776, 3.483, 22.298], [1.53, 1.059, 19.053], [5.029, 9.874, 22.714], [3.268, 2.452, 18.559], [10.273, 7.475, 20.696], [3.328, 7.672, 18.558], [8.484, 1.095, 18.997], [9.294, 3.237, 14.326], [8.481, 10.343, 17.075], [4.982, 10.279, 17.516], [6.779, 10.202, 20.901], [8.532, 9.88, 22.712], [6.813, 2.473, 18.581], [3.279, 4.947, 20.902], [3.16, 6.298, 17.064], [6.817, 7.691, 18.472], [10.276, 10.202, 20.89], [5.374, 5.141, 15.248], [3.274, 2.226, 20.706], [10.301, 6.288, 17.01], [5.029, 0.817, 21.192], [10.279, 8.729, 22.28], [1.527, 0.814, 21.179], [10.268, 2.229, 20.7], [3.117, 3.802, 16.941], [1.53, 3.567, 18.919], [10.273, 3.824, 17.11], [8.527, 2.187, 22.663], [5.029, 6.065, 21.19], [7.296, 6.534, 16.848], [3.28, 8.728, 22.284], [6.789, 7.481, 20.705], [3.282, 7.474, 20.701], [3.281, 10.198, 20.893], [5.023, 4.626, 22.722], [5.008, 3.529, 18.635], [1.599, 8.85, 18.941], [1.528, 7.432, 22.649], [5.054, 1.067, 19.071], [1.492, 4.971, 17.493], [8.597, 5.023, 17.53], [8.539, 7.437, 22.662], [6.778, 4.953, 20.908], [8.56, 6.345, 19.074], [8.527, 0.821, 21.185], [1.528, 6.06, 21.183], [4.829, 4.972, 17.093], [5.022, 2.183, 22.667], [6.951, 3.884, 17.038], [5.034, 7.433, 22.66], [8.528, 4.631, 22.719], [10.278, 4.947, 20.898], [5.135, 6.321, 18.797], [6.784, 8.73, 22.29], [10.274, 3.477, 22.29], [1.53, 9.874, 22.704], [9.783, 7.6, 14.863], [10.31, 0.94, 17.132], [6.877, 2.913, 14.809], [6.078, 7.45, 14.893], [9.418, 10.477, 13.159], [3.337, 9.073, 17.014], [0.222, 8.876, 16.846], [8.763, 9.824, 15.27]]}, "structure_after_r2SCAN": {"cell_angstrom": [10.5, 10.5, 28.0], "elements": "Si O Si O O O O O O Si O O O O Si Si O Si O Si O O O O Si O Si Si O O Si O O Si Si Si O O O Si O Si O O O Si Si Si Si O O O O O O O O O O O Si Si O O Si O O Si O O O O O O O Hf Hf O O Hf O O O Hf O O Hf O Hf O O Hf O Hf O O Hf Hf O O Hf O O Hf O O O O Hf Hf Hf O O O O O Hf O Hf O O O O O O O O Hf Hf O O O Hf Hf Hf O O O O O O Hf Hf O Sr O Sr Sr Sr O O O", "tags": "00010100001101010001111001111001111101100101001000011001000111011110001111212111112121212121211111221211212122221112212222211211122122121222122211111111", "positions_angstrom": [[9.522, 5.212, 6.5], [1.116, 10.161, 7.711], [8.882, 2.516, 6.494], [1.626, 10.024, 11.717], [2.77, 6.05, 5.668], [8.246, 2.994, 12.445], [8.828, 3.955, 5.717], [6.67, 3.954, 9.066], [2.35, 8.626, 5.786], [1.227, 9.735, 6.121], [0.524, 7.894, 12.656], [9.386, 5.367, 12.586], [7.623, 1.512, 6.226], [4.596, 8.374, 10.056], [9.323, 7.994, 6.44], [3.352, 4.437, 9.254], [2.025, 3.406, 5.406], [4.542, 7.228, 8.951], [2.175, 1.933, 7.456], [2.851, 0.455, 11.164], [8.497, 1.016, 10.652], [0.792, 1.831, 9.672], [2.558, 1.978, 11.601], [5.944, 7.46, 8.132], [6.15, 8.318, 6.752], [4.21, 10.297, 11.754], [8.806, 5.807, 11.132], [10.396, 8.004, 9.482], [2.878, 0.352, 9.535], [8.635, 5.38, 7.868], [1.447, 2.0, 5.999], [7.406, 9.099, 10.591], [6.19, 2.159, 10.976], [7.22, 7.988, 11.802], [9.602, 3.774, 12.977], [1.375, 2.841, 10.859], [1.71, 0.561, 5.278], [4.258, 3.136, 9.53], [5.706, 8.152, 12.424], [3.375, 7.465, 6.236], [9.518, 6.581, 5.658], [7.509, 1.676, 11.793], [7.717, 8.217, 6.332], [4.206, 5.782, 9.62], [3.365, 7.484, 7.862], [2.111, 4.739, 6.382], [1.628, 8.353, 11.659], [8.258, 4.146, 8.843], [6.875, 0.624, 7.393], [3.033, 4.495, 7.677], [9.944, 7.774, 7.946], [7.349, 0.673, 13.0], [0.319, 3.195, 12.026], [5.924, 9.937, 6.845], [8.842, 2.826, 8.091], [9.861, 9.48, 9.923], [4.935, 7.755, 5.781], [0.576, 4.932, 6.88], [10.242, 9.147, 5.752], [1.418, 7.974, 10.053], [8.394, 10.14, 9.808], [5.784, 2.675, 9.501], [5.98, 1.523, 8.385], [9.669, 6.876, 10.34], [4.427, 8.688, 11.618], [8.9, 4.431, 10.274], [7.307, 6.451, 11.193], [1.67, 0.915, 8.608], [10.326, 1.927, 6.122], [8.086, 10.448, 8.238], [2.017, 4.183, 10.169], [3.12, 7.896, 12.129], [6.202, 8.162, 18.693], [8.183, 8.043, 13.051], [2.697, 3.92, 22.479], [2.72, 9.564, 17.225], [9.702, 5.365, 20.949], [7.861, 0.525, 16.779], [9.727, 8.162, 18.31], [11.485, 7.012, 18.285], [7.674, 8.414, 16.664], [4.449, 0.358, 16.854], [7.946, 1.529, 20.473], [11.408, 1.737, 18.35], [2.691, 1.476, 22.416], [9.718, 2.926, 18.592], [4.446, 2.772, 22.055], [2.638, 5.62, 18.809], [7.947, 2.779, 22.06], [2.707, 0.355, 18.811], [6.2, 9.17, 22.476], [4.392, 1.747, 18.346], [11.444, 6.772, 20.458], [4.48, 7.021, 18.341], [9.638, 0.428, 18.771], [9.677, 3.658, 14.556], [9.644, 9.711, 16.941], [6.147, 9.61, 17.302], [7.95, 9.499, 20.662], [9.703, 9.177, 22.474], [7.946, 1.836, 18.392], [4.45, 4.243, 20.664], [4.305, 5.65, 16.868], [8.018, 7.002, 18.234], [11.447, 9.498, 20.652], [6.335, 4.508, 15.124], [4.445, 1.522, 20.468], [11.48, 5.638, 16.731], [6.2, 0.113, 20.954], [11.45, 8.026, 22.042], [2.698, 0.11, 20.941], [11.439, 1.526, 20.462], [4.263, 3.111, 16.749], [2.668, 2.893, 18.702], [11.488, 3.138, 16.809], [9.698, 1.484, 22.425], [6.2, 5.361, 20.952], [8.515, 5.963, 16.507], [4.452, 8.024, 22.046], [7.96, 6.777, 20.467], [4.454, 6.77, 20.463], [4.452, 9.495, 20.655], [6.194, 3.922, 22.484], [6.102, 2.84, 18.521], [2.748, 8.158, 18.663], [2.7, 6.729, 22.411], [6.204, 0.377, 18.849], [2.639, 4.296, 17.26], [9.747, 4.324, 17.075], [9.71, 6.733, 22.424], [7.949, 4.25, 20.67], [9.717, 5.612, 18.757], [9.698, 0.117, 20.947], [2.699, 5.356, 20.945], [5.929, 4.299, 17.014], [6.193, 1.479, 22.429], [7.933, 3.33, 16.936], [6.205, 6.73, 22.422], [9.7, 3.927, 22.48], [11.449, 4.243, 20.66], [6.312, 5.652, 18.588], [7.955, 8.027, 22.052], [11.446, 2.773, 22.051], [2.701, 9.17, 22.466], [10.494, 7.058, 14.803], [11.479, 0.305, 16.916], [7.428, 2.339, 14.828], [6.797, 6.821, 14.823], [9.65, 9.984, 12.92], [4.516, 8.382, 16.751], [1.23, 8.266, 16.652], [9.811, 9.38, 15.067]]}, "run_times": ["melt and quench of 2 cells with the learned potential PET-MAD, 64 runs (152 atoms): 2,214 to 6,472 s each on 4 vCPUs (AMD EPYC, Intel Xeon).", "r²SCAN relaxation, 128 runs (152 atoms): 79 to 532 s each on 16 vCPUs (AMD EPYC, Intel Xeon).", "HSE06 single point, 4 runs (152 atoms): 392 to 471 s each on 16 vCPUs (AMD EPYC)."]}